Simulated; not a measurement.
{"material": "amorphous SiO₂/largely crystalline HfO₂ with an oxide layer of 50% Ta and 50% Y", "family": "dipole layers between amorphous silica and largely crystalline hafnia", "design": {"dopant": "Y", "codopant": "Ta", "share": 50}, "added_cations_1e14_per_cm2": {"Ta": 3.63, "Y": 3.63}, "method": "Learned potentials made this structure. NEP89 quenched the two films, and PET-MAD relaxed them, and then, with every mass set to 25 u, melted the middle of the stack at 5000 K, held it at 3200 K for 4.5 ps, cooled it to 1400 K in 9 ps and then to 100 K, and relaxed it. r²SCAN at 500 eV (PAW, Γ point, dipole correction) then relaxed it for up to 12 steps, towards 0.12 eV/Å. Atoms tagged 0 stayed where the potentials put them, and those tagged 2 moved as one body. The undoped stacks' and crystalline oxides' values were calculated beforehand in the DFT code, with the same PAW files. A threshold shift is the vacuum step of a blank, which is the same stack with a layer of HfO₂, less this stack's.", "check_against_measurements": "This method missed its check: for six elements, differences between mean shifts were 0.32 V off, where 0.25 was allowed and predicting no change gives 0.44. That supports a large change's direction, and not its size. The other quantities are unchecked. Measured with Y alone, in other stacks: −0.14 V for 0.1 nm of its oxide, and −0.22 V for 0.7 nm (Zheng et al., IEEE Transactions on Electron Devices, 2022).", "limits": "There is no silicon channel, gate metal or fixed charge, and the layer was put at the interface by hand. The potentials have no explicit long-range electrostatics. PET-MAD's energies favour large dipoles more than r²SCAN's do, so it probably exaggerates differences between layers. The slab's free faces can set its gap. The melt's height is fixed by an assumed volume for each oxide, which the added thickness mostly repeats.", "note": "This is one small glass. Its step scatters from glass to glass by 0.6 to 1.2 V, depending on the layer, so only the mean of many is a prediction. A state's shares are as the DFT code divides it among the atoms, and another division would give other shares.", "zero_of_the_shifts": "The blank only adds HfO₂ to HfO₂, which should shift nothing, yet its vacuum step lies 0.26 ± 0.05 V from that of the stack with no layer, for an unknown cause. So the zero of these shifts is unsure by about that much, and those from the blank were mostly more negative than the measured ones. This layer's mean shift is negative from the blank and positive from the stack with no layer, so the calculation doesn't show which way it moves a threshold.", "threshold_shift_of_all_cells_V": {"mean": -0.255, "standard_error": 0.076, "cells": 125, "mean_from_the_stack_with_no_layer": 0.014}, "r2SCAN": {"vacuum_step_hafnia_less_silica_eV": -0.454, "slab_gap_eV": 3.454, "highest_filled_state_shares": {"O": 0.95, "Si": 0.0, "Hf": 0.03, "Ta": 0.01, "Y": 0.01}, "lowest_empty_state_shares": {"O": 0.32, "Si": 0.0, "Hf": 0.05, "Ta": 0.59, "Y": 0.03}, "threshold_shift_V": -1.19, "largest_force_left_eV_per_angstrom": 0.061, "dopants": {"Ta": {"effective_coordination_number": 4.63, "oxygen_bond_angstrom": 1.925, "share_of_its_oxygens_on_Si": 0.11, "share_of_its_oxygens_on_Hf": 0.67}, "Y": {"effective_coordination_number": 4.89, "oxygen_bond_angstrom": 2.258, "share_of_its_oxygens_on_Si": 0.35, "share_of_its_oxygens_on_Hf": 0.6}}, "Si_O_Si_bridges": 45, "oxygens_on_one_Si": 6, "O_O_bonds": 0}, "structure_from_the_learned_potentials": {"cell_angstrom": [10.5, 10.5, 29.0], "elements": "O O O O O O Si Si Si O O O Si O Si Si Si Si O O O O O Si O O O Si O O Si O O O Si O O O Si O O Si O O O O O Si Si O Si O O O O O Si O O Si O Si O Si Si Si O O Si O O O O Hf Hf O Hf Hf O O Hf O O O Hf O O O O O O O Hf O Hf O O O O O Hf Hf O O O Hf Hf Hf O Hf O Hf O O O Hf O Hf O O O O O Hf O O O O O Hf O O Hf O Hf O O O Hf O O Hf Hf O O Ta O O O O Y Y O O O O O O O Ta O Ta Ta Y O O Y O", "tags": "110011000000110100011000011101011011011011000001000010111000010101010111122221121222212121222121212221222112111121121212212111122212111111112212111111111111111111111111", "positions_angstrom": [[9.339, 6.233, 9.945], [3.387, 4.956, 10.319], [2.245, 6.961, 5.802], [9.739, 0.756, 5.015], [1.632, 0.904, 11.025], [7.593, 2.453, 11.668], [4.377, 3.445, 6.583], [8.325, 4.834, 6.363], [2.793, 5.748, 6.73], [3.972, 4.904, 5.951], [1.731, 2.239, 8.653], [9.006, 8.667, 5.343], [5.697, 10.188, 12.039], [5.686, 10.399, 10.445], [6.05, 4.673, 8.591], [8.401, 1.137, 12.066], [5.438, 9.182, 6.419], [8.047, 7.608, 6.14], [8.058, 1.578, 6.786], [3.598, 2.439, 10.752], [3.748, 7.415, 10.665], [2.16, 9.079, 7.552], [0.265, 2.458, 6.592], [9.608, 6.411, 8.374], [4.755, 3.789, 8.143], [7.072, 3.976, 9.629], [4.191, 6.445, 13.351], [0.308, 10.371, 10.959], [3.973, 8.956, 5.744], [8.269, 7.608, 12.191], [6.451, 1.424, 6.664], [9.313, 1.286, 13.387], [2.378, 8.133, 12.77], [10.213, 9.863, 7.222], [9.079, 6.399, 11.557], [3.174, 3.822, 12.809], [1.187, 9.284, 5.145], [5.542, 6.051, 9.256], [3.968, 3.924, 11.427], [9.506, 5.06, 7.476], [8.232, 4.986, 11.863], [0.764, 7.97, 12.918], [5.422, 9.258, 8.062], [1.712, 4.614, 7.202], [3.032, 2.526, 6.469], [6.487, 8.022, 6.013], [5.645, 2.652, 5.951], [3.955, 6.273, 9.54], [9.346, 2.083, 5.926], [3.34, 6.514, 8.042], [2.411, 8.58, 6.016], [6.914, 4.845, 7.21], [2.414, 6.048, 16.215], [8.411, 7.38, 7.749], [0.573, 9.488, 9.664], [9.438, 0.715, 10.873], [2.628, 1.54, 9.806], [0.404, 7.352, 8.146], [8.251, 6.157, 5.426], [1.647, 2.975, 7.224], [6.047, 0.08, 5.86], [3.864, 7.65, 12.287], [5.942, 1.275, 8.196], [7.135, 3.944, 11.25], [10.173, 9.781, 5.601], [5.143, 0.083, 8.959], [8.738, 3.546, 5.442], [3.556, 0.435, 9.1], [0.667, 8.96, 8.166], [5.065, 8.924, 18.071], [5.038, 8.756, 12.402], [7.334, 10.402, 12.347], [0.967, 6.738, 18.758], [2.044, 4.432, 22.453], [9.041, 4.426, 22.459], [0.292, 0.291, 22.161], [0.297, 7.016, 23.554], [7.319, 8.024, 19.874], [5.535, 9.536, 20.369], [7.295, 5.541, 22.174], [10.461, 8.02, 19.957], [7.295, 0.292, 22.168], [5.546, 5.872, 23.985], [0.276, 3.012, 21.97], [3.793, 1.763, 23.554], [3.667, 6.435, 18.701], [2.042, 0.623, 23.971], [10.42, 9.219, 18.238], [5.541, 3.06, 23.938], [3.779, 3.854, 18.178], [2.052, 8.316, 23.917], [3.811, 8.265, 21.965], [0.288, 1.764, 23.553], [6.903, 6.943, 17.79], [3.802, 7.018, 23.553], [0.931, 3.583, 17.951], [9.048, 8.313, 23.931], [8.649, 9.58, 16.236], [2.048, 5.876, 23.977], [2.036, 3.062, 23.92], [5.548, 9.677, 22.449], [2.108, 5.201, 18.384], [9.044, 0.618, 23.979], [3.797, 0.292, 22.159], [5.552, 8.314, 23.929], [7.285, 3.123, 19.722], [5.736, 1.042, 14.87], [5.547, 4.427, 22.462], [6.456, 9.645, 14.64], [3.781, 2.669, 19.85], [2.027, 4.285, 20.254], [5.743, 0.319, 18.755], [5.539, 0.617, 23.976], [3.755, 0.978, 18.528], [2.03, 9.218, 20.342], [7.291, 1.764, 23.561], [5.967, 0.412, 16.732], [9.043, 9.677, 22.452], [7.253, 4.406, 18.076], [9.05, 5.87, 23.983], [3.801, 3.013, 21.972], [7.456, 9.45, 18.365], [3.799, 5.54, 22.169], [1.809, 0.055, 18.679], [9.102, 3.773, 20.268], [5.569, 4.288, 20.213], [9.651, 6.476, 16.911], [9.035, 3.061, 23.936], [7.289, 3.01, 21.976], [2.046, 9.681, 22.445], [9.286, 1.6, 16.571], [0.294, 5.538, 22.168], [3.898, 8.252, 19.567], [7.686, 1.385, 18.728], [0.389, 2.856, 19.812], [8.989, 9.423, 20.385], [1.464, 0.529, 16.794], [10.352, 1.099, 18.981], [6.452, 8.765, 16.538], [5.283, 5.341, 16.272], [0.291, 8.263, 21.968], [7.3, 7.017, 23.56], [5.481, 5.503, 18.553], [7.301, 8.262, 21.97], [2.024, 1.67, 20.122], [9.245, 2.502, 14.999], [0.137, 6.651, 12.16], [5.632, 6.938, 20.023], [8.886, 6.852, 19.937], [3.815, 1.853, 15.052], [8.413, 8.792, 14.004], [0.94, 7.935, 16.689], [4.618, 7.986, 15.713], [7.298, 2.18, 14.684], [7.506, 7.144, 15.322], [0.742, 2.561, 14.701], [2.554, 8.8, 17.971], [8.767, 4.292, 15.458], [5.613, 1.848, 20.069], [9.006, 0.108, 17.856], [4.858, 0.794, 12.886], [4.085, 6.333, 15.313], [8.065, 5.781, 16.546], [2.171, 2.403, 16.442], [5.567, 4.126, 11.698], [0.215, 9.406, 12.255], [2.703, 1.846, 13.211], [0.236, 8.084, 14.44]]}, "structure_after_r2SCAN": {"cell_angstrom": [10.5, 10.5, 29.0], "elements": "O O O O O O Si Si Si O O O Si O Si Si Si Si O O O O O Si O O O Si O O Si O O O Si O O O Si O O Si O O O O O Si Si O Si O O O O O Si O O Si O Si O Si Si Si O O Si O O O O Hf Hf O Hf Hf O O Hf O O O Hf O O O O O O O Hf O Hf O O O O O Hf Hf O O O Hf Hf Hf O Hf O Hf O O O Hf O Hf O O O O O Hf O O O O O Hf O O Hf O Hf O O O Hf O O Hf Hf O O Ta O O O O Y Y O O O O O O O Ta O Ta Ta Y O O Y O", "tags": "110011000000110100011000011101011011011011000001000010111000010101010111122221121222212121222121212221222112111121121212212111122212111111112212111111111111111111111111", "positions_angstrom": [[9.335, 6.203, 9.928], [3.409, 4.994, 10.331], [2.245, 6.961, 5.802], [9.739, 0.756, 5.015], [1.616, 0.913, 11.003], [7.617, 2.46, 11.621], [4.377, 3.445, 6.583], [8.325, 4.834, 6.363], [2.793, 5.748, 6.73], [3.972, 4.904, 5.951], [1.731, 2.239, 8.653], [9.006, 8.667, 5.343], [5.7, 10.192, 12.013], [5.713, 10.393, 10.418], [6.05, 4.673, 8.591], [8.41, 1.136, 12.008], [5.438, 9.182, 6.419], [8.047, 7.608, 6.14], [8.058, 1.578, 6.786], [3.554, 2.485, 10.757], [3.711, 7.488, 10.576], [2.16, 9.079, 7.552], [0.265, 2.458, 6.592], [9.608, 6.411, 8.374], [4.755, 3.789, 8.143], [7.074, 3.984, 9.622], [4.18, 6.409, 13.159], [0.295, 10.386, 10.926], [3.973, 8.956, 5.744], [8.281, 7.632, 12.119], [6.451, 1.424, 6.664], [9.346, 1.256, 13.312], [2.359, 8.146, 12.72], [10.213, 9.863, 7.222], [9.076, 6.396, 11.534], [3.16, 3.869, 12.816], [1.187, 9.284, 5.145], [5.55, 6.06, 9.245], [3.967, 3.958, 11.444], [9.506, 5.06, 7.476], [8.223, 4.995, 11.859], [0.743, 7.973, 12.852], [5.422, 9.258, 8.062], [1.712, 4.614, 7.202], [3.032, 2.526, 6.469], [6.487, 8.022, 6.013], [5.645, 2.652, 5.951], [3.964, 6.295, 9.528], [9.346, 2.083, 5.926], [3.34, 6.514, 8.042], [2.411, 8.58, 6.016], [6.914, 4.845, 7.21], [2.336, 6.008, 16.033], [8.411, 7.38, 7.749], [0.59, 9.49, 9.651], [9.429, 0.723, 10.792], [2.63, 1.555, 9.812], [0.404, 7.352, 8.146], [8.251, 6.157, 5.426], [1.647, 2.975, 7.224], [6.047, 0.08, 5.86], [3.838, 7.676, 12.201], [5.942, 1.275, 8.196], [7.136, 3.948, 11.243], [10.173, 9.781, 5.601], [5.143, 0.084, 8.957], [8.738, 3.546, 5.442], [3.56, 0.451, 9.111], [0.667, 8.96, 8.166], [4.968, 8.914, 17.897], [5.017, 8.765, 12.335], [7.346, 10.405, 12.28], [0.901, 6.749, 18.61], [1.942, 4.433, 22.261], [8.94, 4.427, 22.267], [0.191, 0.291, 21.97], [0.196, 7.016, 23.362], [7.203, 8.014, 19.691], [5.433, 9.519, 20.182], [7.194, 5.542, 21.982], [10.36, 8.029, 19.776], [7.194, 0.293, 21.976], [5.445, 5.872, 23.794], [0.175, 3.013, 21.778], [3.692, 1.763, 23.362], [3.58, 6.435, 18.478], [1.941, 0.623, 23.779], [10.361, 9.222, 18.052], [5.439, 3.061, 23.747], [3.667, 3.834, 17.987], [1.951, 8.316, 23.726], [3.71, 8.265, 21.774], [0.187, 1.764, 23.361], [6.795, 6.937, 17.613], [3.7, 7.018, 23.362], [0.825, 3.602, 17.78], [8.946, 8.314, 23.739], [8.566, 9.615, 16.087], [1.946, 5.876, 23.785], [1.934, 3.063, 23.728], [5.446, 9.678, 22.258], [2.011, 5.198, 18.233], [8.942, 0.618, 23.787], [3.695, 0.293, 21.968], [5.45, 8.314, 23.737], [7.187, 3.117, 19.553], [5.704, 1.09, 14.755], [5.445, 4.427, 22.27], [6.369, 9.667, 14.49], [3.698, 2.663, 19.683], [1.934, 4.296, 20.078], [5.648, 0.316, 18.594], [5.437, 0.618, 23.785], [3.671, 0.992, 18.358], [1.929, 9.218, 20.156], [7.19, 1.764, 23.369], [5.865, 0.409, 16.583], [8.941, 9.677, 22.26], [7.166, 4.407, 17.912], [8.949, 5.871, 23.791], [3.7, 3.014, 21.781], [7.349, 9.443, 18.188], [3.698, 5.54, 21.977], [1.722, 0.066, 18.504], [9.001, 3.765, 20.076], [5.454, 4.272, 20.018], [9.563, 6.492, 16.782], [8.933, 3.061, 23.745], [7.188, 3.011, 21.784], [1.944, 9.682, 22.254], [9.252, 1.606, 16.458], [0.192, 5.539, 21.976], [3.794, 8.233, 19.379], [7.59, 1.384, 18.563], [0.29, 2.862, 19.631], [8.892, 9.448, 20.163], [1.431, 0.578, 16.637], [10.263, 1.098, 18.829], [6.332, 8.748, 16.37], [5.218, 5.281, 16.082], [0.19, 8.264, 21.776], [7.198, 7.018, 23.369], [5.382, 5.49, 18.368], [7.2, 8.262, 21.779], [1.931, 1.683, 19.941], [9.244, 2.514, 14.898], [0.141, 6.636, 12.11], [5.526, 6.913, 19.843], [8.786, 6.866, 19.756], [3.795, 1.903, 14.942], [8.376, 8.835, 13.932], [0.896, 7.905, 16.544], [4.539, 7.901, 15.539], [7.306, 2.172, 14.558], [7.441, 7.155, 15.172], [0.754, 2.59, 14.584], [2.478, 8.808, 17.791], [8.732, 4.3, 15.332], [5.52, 1.838, 19.91], [8.917, 0.097, 17.729], [4.843, 0.82, 12.796], [4.007, 6.25, 15.122], [7.989, 5.786, 16.398], [2.201, 2.447, 16.365], [5.571, 4.11, 11.695], [0.194, 9.407, 12.2], [2.598, 1.9, 13.18], [0.195, 8.094, 14.359]]}, "run_times": ["melt and quench of 2 cells with the learned potential PET-MAD, 64 runs (168 atoms): 2,266 to 6,217 s each on 4 vCPUs (AMD EPYC, Intel Xeon).", "r²SCAN relaxation, 128 runs (168 atoms): 132 to 744 s each on 16 vCPUs (AMD EPYC, Intel Xeon).", "HSE06 single point, 4 runs (168 atoms): 416 to 631 s each on 16 vCPUs (AMD EPYC)."]}